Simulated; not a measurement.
{"formula": "Ca5Pd2Au2", "space_group": "Cmce", "property": "orbital make-up of the electronic states", "method": {"name": "r²SCAN, with Löwdin's projections of the states", "program": "our DFT code", "known_error": "In our tests on 61 crystals, our DFT code and VASP agreed within 0.05 eV on a centre and 1 point on a share nine times in ten, but another choice of orbitals often changes a share by 10 to 60% of itself, and typically moves a centre by 0.1 eV, or by 0.3 for an early metal's d and 0.7 for a metal's p."}, "notes": ["Our DFT code projects the states on free atoms' orbitals, made orthogonal by Löwdin's method, and our own script averages over energy, so counts and shares are approximate.", "A shell's centre is the mean energy of the middle 80% of its filled states, over all its element's atoms, and its marks are the means around their 10% and 90% points. Its count includes its share of the bonds, so a formally empty shell has one too.", "Energies are from the Fermi level, and states are counted down to −12 eV. A shell may have gaps between its marks, so its centre is a mean and needn't be a level. Weight in a distant band can pull a mark far out, and the centre too.", "Densities of states are of both spins, and are converged to about 5%, except beside narrow peaks and in dips. Those at the Fermi level are averaged over about 0.1 eV, so beside a steep edge they take in its tail.", "The empty d shell of Ca is projected on for the shares, and not for the counts.", "The d shell of Ca is wide enough to take in part of the neighbours' states, so its weight at the Fermi level can be too high.", "These states are calculated without spin–orbit coupling, which would split Au 5d."], "caution": "Some of these results are doubtful; see the notes after them.", "values": {"filled_shells": {"Pd 4d": {"electrons_per_atom": 9.7, "centre_eV": -2.84, "lower_mark_eV": -3.5, "upper_mark_eV": -2.2}, "Au 5d": {"electrons_per_atom": 9.9, "centre_eV": -4.84, "lower_mark_eV": -5.0, "upper_mark_eV": -4.5}}, "states_at_the_fermi_level_per_eV_per_atom": 0.54, "mean_states_per_eV_per_atom_in_ranges_from_the_fermi_level": {"−1.5 to 0 eV": 0.37, "−0.3 to 0 eV": 0.4, "0 to 0.3 eV": 0.53, "0 to 1.5 eV": 0.63}, "shares_at_the_fermi_level_percent": {"Ca 3d": 46, "Pd 4d": 4, "Au 5d": 1, "the rest": 49}, "states_at_the_fermi_level_per_eV_per_atom_of_its_element": {"Ca 3d": 0.45, "Pd 4d": 0.098, "Au 5d": 0.028}}, "structure": {"cell": {"a": 15.21, "b": 7.751, "c": 7.779}, "sites": [["Ca", "4a", 0, 0, 0], ["Ca", "16g", 0.1347, 0.1707, 0.3336], ["Pd", "8f", 0, 0.1241, 0.6248], ["Au", "8d", 0.2023, 0, 0]], "relaxed_in": "r²SCAN", "starting_structure": "a calculated one from the Alexandria database"}, "ground_state": {"method": "r²SCAN", "program": "our DFT code", "energy_above_hull_meV_per_atom": 25, "magnetic_order": "none"}, "notes_on_the_results": {"notes": ["Within 1.5 eV of the Fermi level the density of states, per eV and atom and averaged over about 0.1 eV, is highest (1.13) at the upper end of that range. Within 1.5 eV of the Fermi level it is lowest (0.24) at the lower end of that range.", "The rest of the states lies in shells that aren't named, such as most elements' outer s, or in no orbital, as between the atoms. At the Fermi level it is so large that the named shells are a poor description. Most metals' empty p shells aren't projected on, so their neighbours' counts and shares take in part of that weight."]}, "run_times": {"this_property": ["Our DFT code, r²SCAN single point with density of states, 2 runs (18 atoms, 5×5×5 k-mesh, 900-point k-mesh for the density of states): 63 to 68 s each on 16 vCPUs (Intel Xeon).", "Of these, the runs added for the analysis of the shells (methods run: r²SCAN) used 17 vCPU-minutes.", "Of these, the runs added for the analysis of the Fermi level (methods run: r²SCAN) used 18 vCPU-minutes.", "A calculation may also rest on runs that weren't added for it."]}}